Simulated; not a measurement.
{"reaction": "[Cr(HO₂)(H₂O)₅]²⁺ + HO₂⁻ ⇌ [Cr(HO₂)₂(H₂O)₄]⁺ + H₂O", "what": "Binding of HO₂⁻, to give Cr(III) with 2 × peroxide, at a net charge of +1", "ligand": {"name": "peroxide", "as_a_neutral_molecule": "H₂O₂", "SMILES_without_its_movable_protons,_and_with_its_donors_numbered": "[O-:1][O-:2]"}, "about": "An equilibrium in water at 25 °C and infinite dilution, of the sort that decides what wet etches, cleans and polishes dissolve and keep in solution. A complex here has one central atom, and is given in its lowest form found, with whatever number of bound waters that has. Ions and ligands are crossed to fill series, so many of these species would really precipitate, polymerise or react further, or form too slowly to be seen, and none of that is considered.", "series": ["Binding of HO₂⁻, to give M(III) with 2 × peroxide, at a net charge of +1", "Binding of L, with a charge of −1, to give Cr(III) with 2 × L, at a net charge of +1", "Binding of HO₂⁻, to give Cr(III) with n × peroxide, at a net charge of +3 − n"], "method": {"solvent": "There are two models of the water, both inside a continuum. The fuller one gives each solute 12 explicit outer waters, beyond any that are bound to its centre. The other has no outer waters. The continuum has no hydrogen bonds, and hydrates small or highly charged ions too weakly, so without outer waters a reaction that neutralises charge is often too favourable by many powers of ten.", "structures": "The learned potential OrbMol-v2, with a cheap continuum and corrections from DFT, searched the number of bound waters, the donors, the protons' places, the shape and the conformation. The lowest forms were then relaxed in B3LYP-D4 by PySCF, in C-PCM water with SMD's radii, with def2-SVP on H to F, def2-TZVP on heavier atoms (less the main groups' f functions), and diffuse functions on N, chalcogens and halogens. They were ranked by their free energy in ωB97M-V, the main method, less 8 kJ/mol for each bound water, which is our estimate of its gain from outer waters. The lowest was given outer waters, as were any close second and any likely form with one or two more bound waters, which may last only among outer ones. The lowest of those was then taken, by that method and the potential's vibrations, or by DFT's own where those were in doubt. It's used in every method. The model with no outer waters uses the form from which that cluster was begun, which needn't be its own lowest. Except under its clusters, a species is described below as it is with no outer waters.", "outer_waters": "The learned potential searched about 250 arrangements of the outer waters on that form, and B3LYP-D4 relaxed the whole of the likeliest cluster in which the solute keeps its protons and ligands. Its vibrations are from one-sided differences of DFT's forces, less the potential's estimate of their anharmonic error. A solute X has the chemical potential of X(H₂O)₁₂, less that of (H₂O)₁₂ at a twelfth of the liquid's concentration. One minimum so stands for the liquid's many arrangements. Bound waters may come off as it relaxes, which leaves more than 12 outer ones, and those further ones are subtracted at water's own chemical potential. The solute's conformation isn't searched again among the waters, so it may keep an inner hydrogen bond that they would really open. A free ligand, or an ion with only water's ligands, usually has the mean of two or three independent searches. Any CCSD(T) value with outer waters is ωB97M-V's, plus what CCSD(T) changes in the reaction without them, in which each proton is for this counted as H₃O⁺ less H₂O. There is none if a species has another form among the waters.", "free_energies": "All methods share the terms for nuclear motion: a rigid rotor with B3LYP-D4's unscaled harmonic vibrations, from differences of its forces, with Grimme's free-rotor entropy for modes under about 100 cm⁻¹. Small imaginary wavenumbers, which waters' nearly free turns often give, count as real. The terms include the spin's multiplicity and the symmetry number, which for a complex and its clusters is that of its donors on the nearest ideal polyhedron, halved if it's chiral and its ligand isn't. A linear complex has the whole molecule's, if that is larger. Other forms, conformers and orbital degeneracy aren't counted. Solutes are at 1 mol/L, and water is the pure liquid.", "energies": "Final energies are single points by PySCF, in the def2-TZVPD basis with density fitting, in SMD's continuum of water at 25 °C, with SMD18's radii for Br and I and at least 2 Å for each metal. Elements past Kr have def2's scalar-relativistic core potentials, and there is no other relativity, no spin–orbit coupling and no counterpoise correction. The second continuum is C-PCM, with 1.2 times the van der Waals radii (1.32 Å for H, and at least 2.4 Å for metals) and no surface tensions. The values in a vacuum are on the same structures. There most ions with two or more negative charges don't bind their last electrons, which only the basis holds in. Open shells are unrestricted. Several fillings of the centre's open shell were tried where its levels lie close.", "water": "With outer waters, a water molecule's chemical potential is the step from (H₂O)₁₂ to (H₂O)₁₃, by the means of about 16 searches of each. Without them, it's that of one molecule in the continuum, at 55.34 mol/L.", "properties": "Charges, spins and Wiberg's bond orders are of ωB97M-V's orbitals in SMD, in intrinsic atomic orbitals that are built on the free atoms' Hartree–Fock orbitals. The frontier levels are that calculation's too, where the lowest empty one is often a diffuse state, and the dipole is about the centre of mass.", "tests": "Of 464 species that were searched again with twice the starts, 13 came out over 14 kJ/mol lower with outer waters, which is 2.5 powers of ten in a constant, and 13 as much higher. The largest fall was 25 kJ/mol. Of 925 searches of outer waters on ions that had several, 1 ended over 25 kJ/mol above their middle one, or the lower of two. Such a stray is left out, but wouldn't be noticed in a complex with a ligand, which nearly always has only one. In 189 reactions with no outer waters, ωB97M-V/def2-QZVPPD was 2.9 kJ/mol from the main method on average (4.2% of their free energies' mean size). In 189 reactions with no outer waters, ωB97M-V by Psi4 was 0.9 kJ/mol from the main method on average (1.3% of their free energies' mean size).", "runs": "The runs below include those on rival forms, whose warnings needn't apply to the forms that are used."}, "results": [{"model": "with 12 outer waters", "equation": "[Cr(HO₂)(H₂O)₅]²⁺ + HO₂⁻ ⇌ [Cr(HO₂)₂(H₂O)₄]⁺ + H₂O", "known_error": "Against 553 binding constants that were measured, or follow from measured constants, ωB97M-V's values with 12 outer waters were 2.5 powers of ten off on average (50% of their mean size), with a mean error of +1.8. The other methods' average misses were: PBE0-D3(BJ) 3.3, r²SCAN-D4 2.9, CCSD(T) 2.5 (on 131). Between like-charged cases that differ only in the ion or the ligand, the 2741 changes were off by 67% of their measured mean size, and 92% of the 1754 of a power of ten or more had the right sign. Within one oxidation state, the 2708 changes were off by 67% of their measured mean size, and 92% of the 1736 of a power of ten or more had the right sign. The check of ωB97M-V, whose marks were 2 powers of ten, 50% and 85%, was missed. For the 172 with a ligand that we class, like this one, as binding by two donors, the mean error was +2.3, with a standard deviation of 1.8. For the 137 with this case's charges, the mean error was +1.3, with a standard deviation of 2.0. For the 16 with this ion, the mean error was +0.8, with a standard deviation of 3.0. Too few have this ligand to give an error for those.", "scatter": "Independent searches of one solute's outer waters scatter by about 6 kJ/mol, which here is a standard deviation of about 1.5 in the value.", "log₁₀ K of binding": {"ωB97M-V": 6.7, "PBE0-D3(BJ)": 6.0, "r²SCAN-D4": 6.4}, "agreement": "The 3 methods agree in sign, and span 0.7, or 10% of ωB97M-V's value. They share the structures and the model of the water, whose errors aren't in that spread."}, {"model": "with no outer waters", "equation": "[Cr(HO₂)(H₂O)₅]²⁺ + HO₂⁻ ⇌ [Cr(HO₂)₂(H₂O)₄]⁺ + H₂O", "known_error": "Against 553 binding constants that were measured, or follow from measured constants, ωB97M-V's values with no outer waters were 9.3 powers of ten off on average (185% of their mean size), with a mean error of +9.3. The other methods' average misses were: PBE0-D3(BJ) 10.0, r²SCAN-D4 10.1, LC-ωPBE-D3(BJ) 10.4, CCSD(T) 9.1 (on 188). Between like-charged cases that differ only in the ion or the ligand, the 2741 changes were off by 121% of their measured mean size, and 93% of the 1754 of a power of ten or more had the right sign. Within one oxidation state, the 2708 changes were off by 120% of their measured mean size, and 93% of the 1736 of a power of ten or more had the right sign. The check of ωB97M-V, whose marks were 2 powers of ten, 50% and 85%, was missed. For the 172 with a ligand that we class, like this one, as binding by two donors, the mean error was +9.8, with a standard deviation of 4.6. For the 137 with this case's charges, the mean error was +7.7, with a standard deviation of 4.2. For the 16 with this ion, the mean error was +14.1, with a standard deviation of 9.2. Too few have this ligand to give an error for those.", "log₁₀ K of binding": {"ωB97M-V": 18.5, "PBE0-D3(BJ)": 19.1, "r²SCAN-D4": 20.7, "LC-ωPBE-D3(BJ)": 18.3}, "agreement": "The 4 methods agree in sign, and span 2.4, or 13% of ωB97M-V's value. They share the structures and the model of the water, whose errors aren't in that spread.", "in_another_continuum": {"ωB97M-V in C-PCM": 27.6}}], "free_energy's_parts_kJ_per_mol": {"ωB97M-V energy in a vacuum": -1056.2, "ωB97M-V SMD solvation": 938.1, "B3LYP-D4 nuclear motion, with spin and symmetry": 12.3, "total with no outer waters": -105.7, "ωB97M-V change to the model with outer waters": 67.4, "total with 12 outer waters": -38.4}, "species": [{"species": "[Cr(HO₂)(H₂O)₅]²⁺", "spin": "quartet", "spins_tried": ["quartet"], "ωB97M-V_⟨S²⟩": 3.773, "coordination_number": 6, "shape": "octahedral", "opposite_each_other": ["H₂O and H₂O", "H₂O and H₂O", "H₂O and O of HO₂"], "bonds_to_the_centre": [{"donor": "O of HO₂", "B3LYP-D4_lengths_Å": [1.883], "ωB97M-V_bond_orders": [0.66]}, {"donor": "H₂O", "B3LYP-D4_lengths_Å": [2.01, 2.016, 2.025, 2.025, 2.064], "ωB97M-V_bond_orders": [0.35, 0.34, 0.33, 0.32, 0.27]}], "ωB97M-V_charges_e": {"Cr": 1.56, "HO₂": -0.5, "H₂O, on average": 0.19}, "ωB97M-V_spin_on_the_centre": 2.94, "the_ligands'_movable_protons_are_on": {"O": 1}, "most_positive_proton": {"on": "O", "ωB97M-V_charge_e": 0.45, "B3LYP-D4_bond_length_Å": 0.973}, "ωB97M-V_levels_eV": {"highest filled": -10.262, "lowest empty": 0.041}, "ωB97M-V_dipole_D": 12.33, "ωB97M-V_SMD_solvation_energy_kJ_per_mol": -997.6, "B3LYP-D4_zero_point_energy_kJ_per_mol": 377.6, "symmetry_number": 4, "searched": {"relaxations by the learned potential": 396, "constitutions ranked by DFT": 30, "forms that DFT began to relax": 5}, "its_clusters_with_outer_waters": [{"hydrogen_bonds_given_to_the_outer_waters": 10, "hydrogen_bonds_taken_from_them": 2, "ωB97M-V_charge_on_them_e": 0.78, "B3LYP-D4_bonds_to_the_centre_Å": {"O of HO₂": [1.908], "H₂O": [2.01, 2.012, 2.016, 2.038, 2.043]}, "ωB97M-V_chemical_potential_less_that_with_no_outer_waters_kJ_per_mol": -63.1}]}, {"species": "HO₂⁻", "spin": "singlet", "the_ligands'_movable_protons_are_on": {"O": 1}, "most_positive_proton": {"on": "O", "ωB97M-V_charge_e": 0.394, "B3LYP-D4_bond_length_Å": 0.971}, "ωB97M-V_most_negative_donor's_charge_e": -0.85, "ωB97M-V_levels_eV": {"highest filled": -8.121, "lowest empty": 1.699}, "ωB97M-V_dipole_D": 3.72, "ωB97M-V_SMD_solvation_energy_kJ_per_mol": -365.7, "B3LYP-D4_zero_point_energy_kJ_per_mol": 34.9, "symmetry_number": 1, "searched": {"relaxations by the learned potential": 88, "constitutions ranked by DFT": 1, "forms that DFT began to relax": 3}, "its_clusters_with_outer_waters": [{"hydrogen_bonds_given_to_the_outer_waters": 1, "hydrogen_bonds_taken_from_them": 5, "ωB97M-V_charge_on_them_e": -0.4, "ωB97M-V_chemical_potential_less_that_with_no_outer_waters_kJ_per_mol": -34.4}, {"hydrogen_bonds_given_to_the_outer_waters": 1, "hydrogen_bonds_taken_from_them": 5, "ωB97M-V_charge_on_them_e": -0.4, "ωB97M-V_chemical_potential_less_that_with_no_outer_waters_kJ_per_mol": -32.3}, {"hydrogen_bonds_given_to_the_outer_waters": 1, "hydrogen_bonds_taken_from_them": 4, "ωB97M-V_charge_on_them_e": -0.36, "ωB97M-V_chemical_potential_less_that_with_no_outer_waters_kJ_per_mol": -36.6}]}, {"species": "[Cr(HO₂)₂(H₂O)₄]⁺", "spin": "quartet", "spins_tried": ["quartet"], "ωB97M-V_⟨S²⟩": 3.775, "coordination_number": 6, "shape": "octahedral", "opposite_each_other": ["H₂O and H₂O", "H₂O and O of HO₂", "H₂O and O of HO₂"], "bonds_to_the_centre": [{"donor": "O of HO₂", "B3LYP-D4_lengths_Å": [1.904, 1.906], "ωB97M-V_bond_orders": [0.59, 0.59]}, {"donor": "H₂O", "B3LYP-D4_lengths_Å": [2.043, 2.051, 2.077, 2.079], "ωB97M-V_bond_orders": [0.31, 0.3, 0.26, 0.26]}], "ωB97M-V_charges_e": {"Cr": 1.5, "HO₂, on average": -0.56, "H₂O, on average": 0.15}, "ωB97M-V_spin_on_the_centre": 2.94, "the_ligands'_movable_protons_are_on": {"O": 2}, "most_positive_proton": {"on": "O", "ωB97M-V_charge_e": 0.444, "B3LYP-D4_bond_length_Å": 0.973}, "ωB97M-V_levels_eV": {"highest filled": -9.669, "lowest empty": 0.468}, "ωB97M-V_dipole_D": 10.75, "ωB97M-V_SMD_solvation_energy_kJ_per_mol": -394.3, "B3LYP-D4_zero_point_energy_kJ_per_mol": 354.1, "symmetry_number": 2, "searched": {"relaxations by the learned potential": 528, "constitutions ranked by DFT": 64, "forms that DFT began to relax": 10}, "B3LYP-D4_harmonic_wavenumbers_cm⁻¹": "29 65 93 114 132 143 149 164 177 188 194 205 218 249 268 272 288 338 352 369 384 391 413 473 497 498 550 594 606 684 695 734 741 918 927 1312 1322 1562 1569 1581 1585 3544 3585 3714 3721 3724 3727 3778 3780 3797 3800", "B3LYP-D4_atoms_Å": "Cr 0.000 0.000 0.000; O 0.817 -1.712 0.185; O 2.110 -1.798 -0.464; O -1.614 -0.808 0.608; O -2.499 0.153 1.227; O 0.616 0.508 1.880; O 1.726 0.828 -0.809; O -0.891 1.875 -0.069; O -0.515 -0.375 -1.950; H 2.340 0.063 -0.873; H -1.059 2.259 -0.946; H -1.446 -0.619 -2.087; H 0.054 1.136 2.367; H -2.284 0.075 2.174; H 2.712 -1.945 0.288; H -1.765 1.757 0.361; H -0.320 0.329 -2.592; H 0.756 -0.248 2.476; H 2.175 1.502 -0.273", "its_clusters_with_outer_waters": [{"hydrogen_bonds_given_to_the_outer_waters": 8, "hydrogen_bonds_taken_from_them": 5, "ωB97M-V_charge_on_them_e": 0.39, "B3LYP-D4_bonds_to_the_centre_Å": {"O of HO₂": [1.928, 1.952], "H₂O": [1.992, 2.042, 2.054, 2.065]}, "ωB97M-V_chemical_potential_less_that_with_no_outer_waters_kJ_per_mol": -39.2}], "the_first_cluster's_B3LYP-D4_atoms_Å": "Cr 0.000 0.000 0.000; O 1.270 -1.342 -0.551; O 2.497 -0.792 -1.088; O -1.182 -1.473 0.495; O -2.240 -1.044 1.384; O 0.688 0.060 1.868; O 1.242 1.505 -0.602; O -1.390 1.376 0.628; O -0.774 0.069 -1.914; H 2.069 1.043 -0.851; H -1.851 1.838 -0.126; H -1.392 -0.696 -2.071; H 0.896 0.893 2.360; H -1.922 -1.348 2.285; H 3.183 -1.252 -0.538; H -2.057 0.809 1.077; H -0.042 -0.015 -2.592; H 1.345 -0.635 2.154; H 1.490 2.217 0.064; O 0.176 -3.479 1.850; H -0.308 -2.783 1.340; H 0.698 -3.943 1.165; O -2.404 -2.063 -1.814; H -2.020 -2.044 -0.899; H -2.056 -2.869 -2.225; O 1.861 3.396 1.122; H 1.839 2.986 2.017; H 2.765 3.726 1.010; O 2.426 -0.130 4.787; H 2.490 -0.839 4.103; H 3.171 -0.259 5.392; O 2.272 -1.903 2.711; H 2.968 -2.067 2.036; H 1.555 -2.557 2.513; O 1.863 -3.954 -0.356; H 1.777 -4.457 -1.179; H 1.537 -3.037 -0.555; O 3.946 -2.406 0.546; H 4.887 -2.638 0.510; H 3.449 -3.186 0.207; O 1.341 -0.168 -3.530; H 1.283 -0.890 -4.175; H 1.952 -0.491 -2.834; O -2.394 2.325 -1.655; H -2.015 3.165 -1.956; H -1.825 1.627 -2.045; O -1.457 -2.002 3.761; H -0.791 -2.656 3.489; H -0.988 -1.387 4.379; O -0.244 -0.266 5.505; H -0.347 -0.569 6.420; H 0.730 -0.234 5.353; O 1.463 2.077 3.494; H 0.752 2.430 4.050; H 1.925 1.400 4.047"}], "run_times": ["a search by a learned potential (OrbMol-v2, with a cheap continuum), with single points by B3LYP-D4 in C-PCM water in PySCF, 4 runs (3 to 22 atoms): 18 to 515 s each on 8 vCPUs (AMD EPYC, Intel Xeon).", "relaxation of the likeliest forms by B3LYP-D4 in C-PCM water, in PySCF, 3 runs (19 atoms): 178 to 951 s each on 8 vCPUs (AMD EPYC, Intel Xeon).", "a search by a learned potential (OrbMol-v2, with a cheap continuum), with single points and forces by B3LYP-D4 in C-PCM water in PySCF, 4 runs (19 to 22 atoms): 413 to 658 s each on 8 vCPUs (AMD EPYC).", "relaxation of the likeliest forms by B3LYP-D4 in C-PCM water, in PySCF, 2 runs (3 atoms): 17 to 31 s each on 4 vCPUs (AMD EPYC).", "vibrations by B3LYP-D4 in C-PCM water, in PySCF, 2 runs (3 atoms): 5 to 7 s each on 4 vCPUs (AMD EPYC).", "def2-TZVPD single points in PySCF, in four functionals in SMD water, and in ωB97M-V also in C-PCM and a vacuum, 11 runs (3 to 19 atoms): 11 to 939 s each on 4 vCPUs (AMD EPYC, Intel Xeon).", "vibrations by B3LYP-D4 in C-PCM water, in PySCF, 2 runs (19 atoms): 466 to 622 s each on 16 vCPUs (AMD EPYC).", "a search of outer waters by a learned potential (OrbMol-v2, with a cheap continuum), 5 runs (39 to 55 atoms): 526 to 988 s each on 32 vCPUs (AMD EPYC).", "relaxation with outer waters by B3LYP-D4 in C-PCM water, in PySCF, 5 runs (39 to 55 atoms): 289 to 1,784 s each on 16 vCPUs (AMD EPYC, Intel Xeon).", "vibrations with outer waters by B3LYP-D4 in C-PCM water, in PySCF, 9 runs (39 to 55 atoms): 663 to 2,533 s each on 32 vCPUs (AMD EPYC, Intel Xeon).", "def2-TZVPD single points in PySCF, in three functionals in SMD water (55 atoms): 2,139 s on 16 vCPUs (AMD EPYC).", "def2-TZVPD single points in PySCF, in three functionals in SMD water, 3 runs (39 atoms): 1,070 to 1,214 s each on 8 vCPUs (AMD EPYC).", "def2-TZVPD single points in PySCF, in three functionals in SMD water (55 atoms): 989 s on 32 vCPUs (AMD EPYC)."]}